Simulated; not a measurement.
{"formula": "Tl2FeCl2F2", "space_group": "C2/m", "property": "band gap", "method": {"name": "HSE06, without phonons or spin–orbit coupling, but for the values that name the coupling", "program": "dft", "known_error": "In our tests on 44 magnetic insulators of 3d metals, HSE06 missed the measured gap, mostly an edge of absorption, by 0.7 eV on average, and was usually too wide."}, "notes": ["Whether the gap is direct is judged in the zone of the magnetic cell, which is twice as large as the crystal's primitive cell and folds its bands.", "Excitations within a partly filled d shell can absorb light far below this gap.", "That is with the moments along c, and is only an estimate, since a magnet's band edges may be other states in the two methods.", "The remaining notes are on the crystal's structure and ground state.", "r²SCAN+U+rVV10 can choose the wrong magnetic order, or give one to a crystal that really has none."], "values": {"band_gap_eV": 3.38, "gap_type": "indirect", "least_direct_gap_eV": 3.48, "band_gap_with_spin_orbit_eV": 3.23, "sizes_of_the_largest_moments_within_atomic_spheres_μB": {"Fe": 3.37}}, "structure": {"cell": {"a": 12.171, "b": 3.789, "c": 7.513, "beta": 119.52}, "sites": [["Tl", "4i", 0.1736, 0, 0.7054], ["Fe", "2a", 0, 0, 0], ["Cl", "4i", 0.4506, 0, 0.7403], ["F", "4i", 0.1757, 0, 0.061]], "relaxed_in": "r²SCAN+U+rVV10 (U = 2.5 eV on Fe)", "starting_structure": "a calculated one from the Alexandria database"}, "ground_state": {"method": "r²SCAN+U+rVV10", "program": "dft", "energy_above_hull_meV_per_atom": 23, "band_gap_eV": 2.99, "band_gap_with_spin_orbit_eV": 2.84, "magnetic_order": "antiferromagnetic"}, "notes_on_the_results": {"notes": ["The gap with spin–orbit coupling is HSE06's, less the 0.15 eV that the coupling takes from the gap in r²SCAN+U+rVV10 on this structure."]}, "run_times": {"this_property": ["HSE06 single point with band energies, 2 runs (14 atoms, 30 k-points, bands at 9 k-points, spin-polarised): 30 to 49 s each on 16 vCPUs (Intel Xeon).", "PBEsol+U single point, 2 runs (14 atoms, 8 k-points, spin-polarised): 10 s each on 4 vCPUs (Intel Xeon).", "PBEsol+U search for the lowest filling of the orbitals (14 atoms, 8 k-points, spin-polarised, light settings): 37 s on 4 vCPUs (Intel Xeon).", "Together these used 25 vCPU-minutes."]}}